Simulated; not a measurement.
{"formula": "Rb4ThMo4O16", "space_group": "C2/c", "property": "point defect", "of": {"defect": "Rb on Th's site"}, "method": {"name": "r²SCAN supercell at one k-point, searched from several starting structures in PBEsol, corrected for its size, and set against HSE06's band edges", "program": "VASP 6.6.1, with our DFT code for the band edges and the permittivity, and pydefect 0.10.1 for the correction", "known_error": "This sort of defect wasn't checked systematically, but donors' levels deeper than 0.1 eV were 0.4 eV from measured ones on average, and anion vacancies' 0.6 eV, and localised holes were up to 0.8 eV too deep; formation energies were 0.5 eV off for Schottky and Frenkel pairs, nearly all in halides, and a like calculation of neutral oxygen vacancies was 0.8 eV off."}, "notes": ["Charges from +1 to −3 were calculated, in a supercell of 100 atoms whose images lie 12.8 Å apart. There, at one mean-value k-point, away from Γ, VASP relaxed 18 defect structures with PBEsol, and then, with r²SCAN, the best at each charge that the defect held. A relaxation stops, often at its first step in the second functional, once it is predicted to gain under 4 meV more in the first or 8 meV in the second, and that gain is counted. One that runs out of steps may have up to 50 meV left. The size correction (after Kumagai and Oba) uses a static permittivity of 7.3 to 10.3 by axis.", "The remaining notes are on the crystal's structure and ground state.", "In a wide-gap oxide of Ti, V, Nb, Ta, Mo or W, the gap in r²SCAN is typically 0 to 15% below the measured edge of absorption, by our tests."], "caution": "Some of these results are doubtful; see the notes after them.", "structure": {"cell": {"a": 26.921, "b": 6.39, "c": 11.408, "beta": 114.05}, "sites": [["Rb", "8f", 0.1106, 0.2483, 0.2058], ["Rb", "8f", 0.2253, 0.2523, 0.6494], ["Th", "4e", 0, 0.7475, 0.25], ["Mo", "8f", 0.0509, 0.2453, 0.474], ["Mo", "8f", 0.1637, 0.2176, 0.9182], ["O", "8f", 0.0027, 0.0535, 0.381], ["O", "8f", 0.0318, 0.362, 0.5919], ["O", "8f", 0.0554, 0.4408, 0.3678], ["O", "8f", 0.0911, 0.1583, 0.8393], ["O", "8f", 0.114, 0.1328, 0.5546], ["O", "8f", 0.1806, 0.4221, 0.8389], ["O", "8f", 0.1834, 0.2852, 0.0804], ["O", "8f", 0.1976, 0.01, 0.4051]], "relaxed_in": "r²SCAN", "starting_structure": "a measured one from the Crystallography Open Database"}, "values": {"host_band_gap_eV": 5.15, "stable_charges": [1, 0, -1, -2, -3], "transition_levels": [{"charges": "+1/0", "above_valence_band_eV": 1.47, "below_conduction_band_eV": 3.67}, {"charges": "0/-1", "above_valence_band_eV": 1.52, "below_conduction_band_eV": 3.62}, {"charges": "-1/-2", "above_valence_band_eV": null, "below_conduction_band_eV": null}, {"charges": "-2/-3", "above_valence_band_eV": 2.28, "below_conduction_band_eV": 2.87, "kind": "hole localised at the defect"}], "formation_energy_with_fermi_level_at_valence_band_top_eV": {"+1": 4.25, "0": 5.73, "-1": 7.25, "-2": 8.79, "-3": 11.06}, "formation_energy_with_fermi_level_in_mid_gap_eV": 3.34, "growth_for_these_energies": {"favours_the_defect": "most", "chemical_potentials_from_elements_at_0_K_eV": {"Rb": -3.16, "Th": -10.82}, "in_equilibrium_with": ["O₂ gas at 1000 K and 1 bar", "solid Rb₈ThMo₆O₂₄ from the Materials Project", "solid Rb₂Mo₂O₇ from the Materials Project"]}, "opposite_growth": {"chemical_potentials_from_elements_at_0_K_eV": {"Rb": -2.35, "Th": -7.59}, "in_equilibrium_with": ["solid Rb₈ThMo₆O₂₄ from the Materials Project", "solid MoO₂ from the Materials Project", "solid ThO₂ from the Materials Project"], "adds_to_formation_energy_eV": 2.42}, "unpaired_electrons": {"+1": 0, "0": 1, "-1": 0, "-2": 1, "-3": 0}, "capture_of_a_carrier": {"charge_before": -2, "captures": "electron", "zero_phonon_line_eV": 2.87, "relaxation_energy_eV": 1.32, "mean_phonon_energy_meV": 65, "huang_rhys_factor": null, "classical_barrier_to_nonradiative_capture_eV": 0.45, "emission_peak_if_radiative_eV": 1.55, "emission_width_at_300_K_eV": 0.75}}, "ground_state": {"method": "r²SCAN", "program": "our DFT code", "energy_above_hull_meV_per_atom": 0, "magnetic_order": "none"}, "notes_on_the_results": {"notes": ["Aligned by the mean electrostatic potential, HSE06's valence-band top lies 0.71 eV below r²SCAN's, and its conduction-band bottom 0.37 eV above r²SCAN's, whose gap is 4.06 eV with the supercell's settings. These values leave out spin–orbit coupling, which hardly changes the ground state's gap. Unless it is said below, a deep level stays put while those edges move, so its depth changes by that edge's shift.", "The level (−1/−2) isn't settled, since if the localised hole comes out too deep, it comes out too near the valence band. The crossing (−1/−3) doesn't depend on that, and lies 1.91 eV above the valence-band top. At the level (−2/−3) the hole is localised on a single O (one with 1 Mo and 2 Rb neighbours). Its energy is taken from the orbital that it empties, in the distorted cell with that orbital filled, since r²SCAN would spread it out, and moves with the valence-band top from r²SCAN to HSE06.", "At a charge of −3, it has 8 O at 2.68 to 3.01 Å, where Th had 8 O at 2.32 to 2.50 Å. At a charge of −1, it has 8 O at 2.65 to 2.94 Å, where Th had 8 O at 2.32 to 2.50 Å, and lies 0.3 Å off the site, and one O atom has moved 1.2 Å off its site, and two O have formed a bond of 1.48 Å. At a charge of 0, with one unpaired electron and 81% of the atoms' spin on two O, it has 8 O at 2.69 to 2.89 Å, where Th had 8 O at 2.32 to 2.50 Å, and lies 0.5 Å off the site, and 3 O atoms have moved 0.9 to 1.1 Å off their sites, and two O have formed a bond of 1.47 Å. At a charge of +1, it has 8 O at 2.67 to 3.00 Å, where Th had 8 O at 2.32 to 2.50 Å, and lies 0.5 Å off the site, and 3 O atoms have moved 0.9 to 1.1 Å off their sites, and two O have formed a bond of 1.47 Å. At a charge of −2 the defect has the localised hole. 58% of its orbital is on one O, with 26% in all on two more O nearby. The first O's bond to Mo, of 1.74 Å, lengthens by 0.11 Å, and its 2 bonds to Rb, of 2.72 to 2.91 Å, lengthen by between 0.02 and 0.11 Å. The O moves 0.31 Å out of the plane of those three.", "At a charge of −2 the defect can capture an electron from the conduction-band bottom, which frees 2.87 eV. The atoms then move, by 6.9 amu^½ Å in mass-weighted distance, and give 1.32 eV to phonons, so the emission peaks at 1.55 eV. Of that relaxation, 0.32 eV is the correction for the cell's size, mostly for the ions' polarisation beyond it. The motion and its forces are only those within the cell. By the forces that set off that motion, the phonons' mean energy is 65 meV, and so the Huang–Rhys factor is 20. That makes the band 0.69 eV wide at half its height in the cold, and 0.75 eV at 300 K. The two states' parabolas cross 0.45 eV up, which is the classical barrier to capture without light. Any error in HSE06's gap passes into these energies. Stiff modes rule the phonons' mean energy, and far softer ones the atoms' motion, so that Huang–Rhys factor can't be trusted. The electron is taken from its band's edge, though by this method it first traps itself in this crystal, by 1.05 eV, which would lower the zero-phonon line by as much. In our tests in GaN, this method's emission peaks were 0.15 to 0.9 eV too low.", "By this method a hole also traps itself in the perfect crystal, by 0.89 eV, so no more than the rest of its depth binds it to the defect.", "These numbers aren't settled, and are only for information. Counted from the valence-band top, the runs put the level (−1/−2) at 1.53 eV.", "O₂ is taken as no richer than at 1000 K and 1 bar, and all else is at 0 K. With the Fermi level less than 1.46 eV below the conduction-band bottom its energy is below zero, so it would form until it had pushed the Fermi level back.", "The size correction reaches 2.1 eV, so the energy at a charge of −3 is less sure. The charges 0 and −1 are stable by 0.03 eV at most, which is within this method's error, so they may not all be stable. This Rb has no valence electron left to give once the defect's charge is −3, so at −1 and +1 the further holes are on the host's atoms. Only the nearest neighbours are listed, so longer bonds may be left out. In such a compound of Mo, HSE06's gap may be too wide as well as too narrow, and the levels' depths err with it. The edges' error also passes into the formation energies of charged states, and of those with a shallow or localised carrier."]}, "run_times": {"this_property": ["Our DFT code, r²SCAN single point (50 atoms, 15 k-points): 12 s on 16 vCPUs (AMD EPYC).", "Our DFT code, HSE06 single point with band energies (50 atoms, 9 k-points, bands at 4 k-points): 6.1 min on 32 vCPUs (AMD EPYC).", "Our DFT code, r²SCAN single point with band energies (50 atoms, 36 k-points, bands at 4 k-points): 22 s on 16 vCPUs (AMD EPYC).", "Our DFT code, r²SCAN DFPT Γ-point phonons, permittivity and Born charges with their ground state (50 atoms, 15 k-points, further k-points of its own for the field's response): 4.4 min on 16 vCPUs (AMD EPYC).", "pydefect, finite-size charge corrections, 27 runs: 2 to 3 s each on 4 vCPUs, summing to 75 s.", "Its runs, timed or not, include those on the perfect crystal, and any on an element, but not those behind its hull of competing phases."]}}